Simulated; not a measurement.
{"formula": "Y3O3S", "space_group": "R-3", "property": "spin–orbit splittings at the band edges", "method": {"name": "r²SCAN with spin–orbit coupling", "program": "dft", "known_error": "In our tests on 11 semiconductors with no atom heavier than tellurium, r²SCAN's split-off energies were typically 5% under the measured ones (in Carrier and Wei, arXiv:cond-mat/0403409), while its gaps are usually too narrow, and its spin splittings have had only one test against measurement (Sakano et al., arXiv:1205.3005)."}, "notes": ["The bands, and so the gap, were made self-consistent with spin–orbit coupling, with no atom moved.", "The crystal has an inversion, which with time reversal keeps every level twofold, so no band's spins are split.", "Coordinates of k are in the reciprocal axes of the conventional cell."], "values": {"r²SCAN_gap_without_the_coupling_eV": 0.94, "r²SCAN_gap_with_the_coupling_eV": 0.94, "valence_top_at": "near k = (0.42, −0.04, 1.21)", "conduction_bottom_at": "zone-boundary point k = (0, 0, 1.5)", "valence_spin_splitting_meV": 0, "valence_spin_splitting_coefficient_α_eV_Å": 0, "conduction_spin_splitting_meV": 0, "conduction_spin_splitting_coefficient_α_eV_Å": 0}, "structure": {"cell": {"a": 6.538, "c": 19.648}, "sites": [["Y", "18f", -0.0003, 0.3337, 0.427], ["O", "18f", 0.0009, 0.6695, 0.1228], ["S", "6c", 0, 0, 0.3332]], "relaxed_in": "r²SCAN", "starting_structure": "a calculated one from the Alexandria database"}, "ground_state": {"method": "r²SCAN", "program": "dft", "energy_above_hull_meV_per_atom": 28, "magnetic_order": "none"}, "notes_on_the_results": {"notes": ["Without the coupling, neither edge is a threefold level that lies clear of the other bands, so no split-off energy is given.", "The remaining notes are on the crystal's structure and ground state.", "At its size, the gap in r²SCAN is typically 20 to 40% too narrow, by our tests, and can be under half the real one."]}, "run_times": {"this_property": ["r²SCAN+SOC single point with band energies (14 atoms, 4×4×4 k-mesh, with a search for the band edges over many further k-points): 9 s on 16 vCPUs (AMD EPYC)."]}}